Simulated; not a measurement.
{"formula": "RbCeCr2O8", "space_group": "C2/m", "property": "band gap", "method": {"name": "HSE06, without phonons or spin–orbit coupling", "program": "dft", "known_error": "We have no test on such magnets, and in our tests on 44 magnetic insulators of 3d metals HSE06 missed the measured gap by 0.7 eV on average."}, "notes": ["Coordinates of k are in the reciprocal axes of the conventional cell.", "The remaining notes are on the crystal's structure and ground state.", "r²SCAN+U can choose the wrong magnetic order, or give one to a crystal that really has none."], "caution": "The crystal's structure or ground state is in some doubt; see the notes after the results.", "structure": {"cell": {"a": 9.123, "b": 5.865, "c": 8.535, "beta": 93.92}, "sites": [["Rb", "2a", 0, 0, 0], ["Ce", "2c", 0, 0, 0.5], ["Cr", "4i", 0.3804, 0, 0.7216], ["O", "4i", 0.2537, 0, 0.574], ["O", "4i", 0.3093, 0, 0.8875], ["O", "8j", 0.0176, 0.2675, 0.2936]], "relaxed_in": "r²SCAN+U (U = 1 eV on Ce and 1 eV on Cr)", "starting_structure": "a calculated one from the Alexandria database"}, "values": {"band_gap_eV": 1.8, "gap_type": "direct", "valence_top_at": "Γ", "conduction_bottom_at": "Γ", "least_direct_gap_eV": 1.8, "sizes_of_the_largest_moments_within_atomic_spheres_μB": {"Ce": 0.94}}, "ground_state": {"method": "r²SCAN+U", "program": "dft", "energy_above_hull_meV_per_atom": 59, "band_gap_eV": 0.24, "magnetic_order": "ferromagnetic", "kind_of_order_is_decided_in_this_method": false}, "notes_on_the_results": {"notes": ["Both edges belong to the majority spin.", "The valence bands are as high at the zone-boundary point k = (1, 0, 0), to within 0.01 eV.", "HSE06 was started in more than one way, since it can stay in whichever state of an open shell it begins with.", "The run that is given began from a filling of the orbitals that a search in PBEsol+U had found, with a U on the d or f orbitals in its semilocal first stage alone.", "It ends 4.4 meV per atom below the state that HSE06 reaches from r²SCAN+U's moments alone, on the same structure.", "The remaining notes are on the crystal's structure and ground state.", "The magnetic order is undecided, since the lowest states are too close to rank with confidence."]}, "run_times": {"this_property": ["HSE06 single point with band energies, 3 runs (12 atoms, 36 k-points, spin-polarised): from 2.5 min (bands at 5 k-points) to 7.6 min (bands at 6 k-points) on 16 vCPUs (Intel Xeon), summing to 13 min.", "PBEsol+U single point (12 atoms, 16 k-points, spin-polarised): 25 s on 4 vCPUs (Intel Xeon).", "PBEsol+U single point (12 atoms, 16 k-points, spin-polarised): 6 s on 16 vCPUs (Intel Xeon).", "PBEsol+U search for the lowest filling of the orbitals (12 atoms, 16 k-points, spin-polarised, light settings): 34 s on 4 vCPUs (Intel Xeon).", "Together these used 3.5 vCPU-hours."]}}